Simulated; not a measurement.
{"formula": "Ba2InNbO6", "space_group": "Fm-3m", "property": "surface energy and band edges", "of": {"face": "(1 1 1)", "termination": "half a plane of In, with BaO3 at 1.24 Å beneath it as cut"}, "method": {"name": "r²SCAN on a slab, with HSE06 for the band edges that are marked so", "program": "dft", "known_error": "In our tests on ten faces, ionisation energies were on average 0.4 eV off in HSE06 and 0.8 in r²SCAN, and up to 1.1 and 1.7 too low (MgO), and seven faces' affinities 0.3 and 0.4 eV off on average, and up to 0.9 and 1.2; the surface energy is untested."}, "notes": ["The band edges are the crystal's own, and leave out the face's states in the gap.", "The cut leaves half of one plane on each side, and a face that ends in a whole plane can have very different values.", "The cut breaks 20.1 Ba–O (2.94 Å) and 10.0 In–O (2.16 Å) bonds per nm², for the two new faces together.", "The slab is bare and stoichiometric. A learned potential (PET-OMat) chose its cut and starting positions, from which r²SCAN relaxed it, with its middle held. A reconstruction may have been missed.", "The remaining notes are on the crystal's structure and ground state.", "In a wide-gap oxide of Ti, V, Nb, Ta, Mo or W, the gap in r²SCAN is typically 0 to 15% below the measured edge of absorption, by our tests."], "structure": {"cell": {"a": 8.307}, "sites": [["Ba", "8c", 0.25, 0.25, 0.25], ["In", "4a", 0, 0, 0], ["Nb", "4b", 0.5, 0.5, 0.5], ["O", "24e", 0.2603, 0, 0]], "relaxed_in": "r²SCAN", "starting_structure": "a calculated one from the Materials Project", "slab": {"atoms": 100, "thickness_A": 24.0, "surface_cell": {"a": 5.87, "b": 10.17, "gamma": 90.0}}}, "values": {"surface_energy_J_per_m2": 1.6, "ionisation_energy_eV": 4.47, "electron_affinity_eV": 0.43, "ionisation_energy_hse06_eV": 5.03, "electron_affinity_hse06_eV": -0.1, "gap_at_face_eV": 1.44, "filled_surface_states_above_valence_top_eV": 0.18, "empty_surface_states_below_conduction_bottom_eV": 2.42, "tensile_surface_stress_averaged_over_directions_N_per_m": -1.2, "outer_atoms_move_out_from_slab_middle_A": {"In": -0.41}}, "ground_state": {"method": "r²SCAN", "program": "dft", "energy_above_hull_meV_per_atom": 0, "magnetic_order": "none"}, "run_times": {"this_property": ["The learned potential PET-OMat, first guess at the structure, which DFT may not use (10 atoms): 11 s on 4 vCPUs (AMD EPYC).", "The learned potential PET-OMat, screening and relaxations of candidate slabs, 3 runs (at most 128 atoms): from 1.7 min (1 face) to 6.3 min (8 faces) on 16 vCPUs (AMD EPYC), summing to 9.8 min.", "r²SCAN single point, 9 runs: from 9 s (10 atoms, 108 k-points) to 72 s (40 atoms, 6 k-points, cell with vacuum) on 4 vCPUs, summing to 5.1 min.", "r²SCAN single point, 4 runs (cell with vacuum): from 17 s (60 atoms, 6 k-points) to 64 s (100 atoms, 8 k-points) on 16 vCPUs (AMD EPYC), summing to 2.2 min.", "r²SCAN relaxation in a fixed cell, 6 runs (cell with vacuum): from 15 s (30 atoms, 9 k-points, 5 steps) to 58 s (100 atoms, 6 k-points, 7 steps) on 16 vCPUs (AMD EPYC), summing to 3.1 min.", "r²SCAN single point with band energies, 3 runs (cell with vacuum): from 30 s (50 atoms, 16 k-points, bands at 17 k-points) to 1.7 min (100 atoms, 8 k-points, bands at 18 k-points) on 16 vCPUs (AMD EPYC), summing to 3.2 min.", "r²SCAN single point with band energies (10 atoms, 4×4×4 k-mesh, bands at 1 k-point): 6 s on 4 vCPUs (AMD EPYC).", "HSE06 single point (10 atoms, 4×4×4 k-mesh): 7 s on 16 vCPUs (AMD EPYC).", "HSE06 single point, 3 runs (cell with vacuum): from 2.1 min (30 atoms, 9 k-points) to 26 min (60 atoms, 6 k-points) on 16 vCPUs (AMD EPYC), summing to 36 min.", "Together these used 15 vCPU-hours.", "These runs were for 3 cuts of its faces together."]}}